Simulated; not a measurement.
{"formula": "YBiO3", "space_group": "Pnma", "property": "point defect", "of": {"defect": "Bi on Y's site"}, "method": {"name": "HSE06 supercell at one k-point, with the atoms held where r²SCAN left them after a search in PBEsol, and corrected for its size", "program": "VASP 6.6.1, with our DFT code for the band gap and the permittivities, and pydefect 0.10.1 for the correction"}, "notes": ["Charges from +2 to 0 were calculated, in a supercell of 80 atoms whose images lie 11.5 Å apart. There, at one mean-value k-point, away from Γ, VASP relaxed eleven defect structures with PBEsol, and then, with r²SCAN, the best at each charge that the defect held. A relaxation stops, often at its first step in the second functional, once it is predicted to gain under 4 meV more in the first or 8 meV in the second, and that gain is counted. One that runs out of steps may have up to 50 meV left. The size correction (after Kumagai and Oba) uses a static permittivity of 22 to 39 by axis.", "Only the nearest neighbours are listed, so longer bonds may be left out.", "In such a compound of Bi, HSE06's gap may be too wide as well as too narrow, and the levels' depths err with it.", "The remaining notes are on the crystal's structure and ground state.", "With spin–orbit coupling a gap in r²SCAN is usually too narrow, so it needn't be nearer the real one than the gap without."], "caution": "Some of these results are doubtful; see the notes after them.", "values": {"host_band_gap_eV": 3.94, "stable_charges": [2, 0], "further_charges_may_be_stable": true, "transition_levels": [{"charges": "+2/0", "above_valence_band_eV": 0.55, "below_conduction_band_eV": 3.39}]}, "structure": {"cell": {"a": 6.233, "b": 8.395, "c": 5.755}, "sites": [["Y", "4a", 0, 0, 0], ["Bi", "4c", 0.0302, 0.25, 0.4875], ["O", "4c", 0.4486, 0.25, 0.6484], ["O", "8d", 0.1798, 0.567, 0.6638]], "relaxed_in": "r²SCAN", "starting_structure": "a calculated one from the Alexandria database"}, "ground_state": {"method": "r²SCAN", "program": "our DFT code", "energy_above_hull_meV_per_atom": 53, "magnetic_order": "none"}, "notes_on_the_results": {"notes": ["VASP then ran HSE06 on three of the defect's structures and on the perfect cell, with the atoms held. Those are the states that were stable in r²SCAN or might become so, and the hybrid hasn't tested any other charge. The valence-band top is the perfect cell's highest level, moved by r²SCAN's step from its k-point to the true top, and the gap of 3.9 eV is HSE06's by our DFT code. These values leave out spin–orbit coupling, which narrows the ground state's gap by 0.40 eV.", "As the Fermi level rises through the gap, the defect's charge goes from +2 to 0. (+2/0) lies 0.55 eV above the valence-band top and 3.39 eV below the conduction-band bottom. It takes more than one electron at once (negative U), and there the charge +1 lies 0.18 eV higher. No negative state was found to be stable in the gap.", "Counting from the valence-band top, the study from r²SCAN's energies, in the same gap, has (+2/0) at 0.65 eV.", "At a charge of +2, it has 6 O at 2.15 Å, where Y had 6 O at 2.28 to 2.31 Å. At a charge of 0, it has 6 O at 2.35 to 2.40 Å, where Y had 6 O at 2.28 to 2.31 Å.", "No run was made at a negative charge, since the search stops where PBEsol shows no level of the defect's own for more electrons, so such a state isn't ruled out.", "Another form of this crystal is 2 meV per atom lower, so this one may be unstable to a distortion that this supercell can't hold.", "The remaining notes are on the crystal's structure and ground state.", "Without spin–orbit coupling, a wide gap in r²SCAN of an oxide of Bi is typically within about 10% of the measured edge of absorption."], "on_the_method": {"known_error": "This sort of defect wasn't checked systematically, but donors' levels deeper than 0.1 eV were 0.3 eV from measured ones on average, and anion vacancies' 0.5 eV."}}, "run_times": {"this_property": ["Our DFT code, r²SCAN single point (20 atoms, 36 k-points): 16 s on 4 vCPUs (Intel Xeon).", "Our DFT code, HSE06 single point with band energies (20 atoms, 24 k-points, bands at 3 k-points): 76 s on 16 vCPUs (AMD EPYC).", "Our DFT code, r²SCAN single point with band energies (20 atoms, 64 k-points, bands at 4 k-points): 13 s on 4 vCPUs (AMD EPYC).", "Our DFT code, r²SCAN DFPT Γ-point phonons, permittivity and Born charges with their ground state (20 atoms, 36 k-points, further k-points of its own for the field's response): 62 s on 16 vCPUs (AMD EPYC).", "pydefect, finite-size charge corrections, 10 runs: 2 to 3 s each on 4 vCPUs (AMD EPYC), summing to 25 s.", "Its runs, timed or not, include those on the perfect crystal, and the semilocal search for the defect's structures."]}}